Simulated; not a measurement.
{"step": "Al(C2H5)2* → Al(C2H5)* + C2H5*", "face": "θ-CuAl₂(001)", "about": "Part of a network of reactions for the thermal atomic layer deposition of CuAl2 on itself. The slab was cut from the crystal at rev-vdW-DF2's lattice (a = 6.044, c = 4.870 Å), and is 7.1 Å thick, with its lowest 55% of atoms held and Al outermost. In rev-vdW-DF2 it had the lowest surface energy of 29 endings of 9 low-index faces that aren't polar, each in its smallest cell, at chemical potentials midway between those of the film's equilibria with its two neighbouring solids. In rev-vdW-DF2's tests of this slab with Cl, CO and an adatom, a finer k-mesh than the energies' moved an energy of adsorption by up to 0.07 eV (5.8%), a wider cell (where the site was the same) by 0.02 eV (1.8%), and more held layers by 0.10 eV (8.0%), where the percentages are of those energies' mean size. The film is taken to be this form of the crystal, though it may grow in another, or be amorphous.", "method": "Plane-wave PAW DFT in our DFT code. rev-vdW-DF2 made the structures and vibrations, from starts that learned potentials proposed, and r²SCAN+rVV10, optB88-vdW and RPBE are single points on those structures. optB88-vdW is close kin to rev-vdW-DF2, so their agreement shows little, and RPBE has no dispersion, so it binds large fragments too weakly. A star marks what is adsorbed. Each fragment is alone in its cell on a clean face, where a film that grows is crowded and rough. Energies are electronic, with no zero-point energy unless they say so. The slab is Al64Cu24, with its lowest 48 atoms held, in a cell of 1.46 nm² by 25 Å, with a dipole correction. Its k-mesh is 3×3 for structures and 3×3 for energies, which are extrapolated from a Gaussian smearing of 0.2 eV. Each energy had a search for lower electronic states. rev-vdW-DF2's also tested for a magnet, and the other methods have spin only where it found one. Wavenumbers are with the slab held still, so by the reduced mass the stretch of a bond to one of its atoms is too low, by up to about half where that atom is much the lighter. Reactants and products are each at their lowest found, and apart, from runs that aren't among those timed here. Atoms count as bonded within 1.22 times the sum of their covalent radii plus 0.1 Å, and hollows of different stacking aren't told apart.", "search": "The learned potential PET-MAD began 18 scans and 40 guesses with the bonds half made, and refined the lowest, which it also tried at 24 other places. Another learned potential climbed from 32 copies of the lowest tops. DFT tried 3 of the lowest paths, and a lower one may exist. Moves between sites and conformers are taken to be faster than the step. One calculator jumped between all these structures, which is the likely cause of any warning on its trajectory's energy.", "known_errors": ["Against 15 barriers of small molecules on Ru, Rh, Ir and NiAl, derived from measurements (three are those of functionals that match molecular beams, one of them RPBE), the mean absolute error was 0.41 eV (46% of the mean size) in rev-vdW-DF2, 0.50 (55%) in r²SCAN+rVV10, 0.35 (39%) in optB88-vdW and 0.16 (18%) in RPBE. On average rev-vdW-DF2 put the 7 from the gas 0.56 eV (77%) too low, the 5 splittings on the surface 0.29 eV (31%) too low and the 3 recombinations 0.28 eV (22%) too high. In rev-vdW-DF2, 29 differences between them of over 0.2 eV (0.87 on average) were 58% off, and 86% had the right sign. So rev-vdW-DF2 missed our pass mark (0.2 eV and 25%, with differences under 50% off and 85% right in sign). RPBE met it. Trends between faces are barely tested. No measured case had a halogen, a precursor or a large ligand, or was on Mo or a silicide.", "In all 26 whole reactions that were checked against tabulated enthalpies (of metal halides, carbonyls and RuO₄), all four methods put the way from the gaseous precursor to the film too far uphill, by a mean 1.6 to 1.9 eV a molecule (47% to 57% of the mean size). Their spread doesn't show this error, and how it's shared among the steps is unknown.", "A random 162 steps were searched again on PET-MAD alone, about three times as hard and from another seed. In rev-vdW-DF2 its top was over 0.1 eV lower (about 14% of a typical barrier) in 24, and that much higher in 11. Only 10 of the lower ones were converged saddles that lead to the products, and those were at most 0.5 eV lower.", "As a test of the program alone, VASP made r²SCAN+rVV10 single points on the same structures for 1099 steps of smaller fragments without spin. Its barriers differed from our DFT code's by a mean 0.004 eV (0.6% of their mean size), and by at most 0.03."], "outcome": "The top is a saddle that was converged on DFT's forces, with a negative curvature along its mode. DFT relaxations from its two sides gave the structures before and after it. Those could stop at 0.05 eV/Å, so either may be a shelf and no true minimum.", "top_above_the_reactants_eV": {"rev-vdW-DF2": 0.08, "r²SCAN+rVV10": 0.15, "optB88-vdW": 0.06, "RPBE": 0.04, "range": "0.11 eV, of values near zero (0.09 eV without RPBE)"}, "reaction_energy_eV": {"rev-vdW-DF2": -0.19, "r²SCAN+rVV10": -0.1, "optB88-vdW": -0.22, "RPBE": -0.38, "range": "0.28 eV, 126% of their mean size (0.12 eV without RPBE)", "signs": "agree"}, "rates": {"about": "By transition-state theory, at kT/h over the highest in free energy of the top and the two sides, with no tunnelling, diffusion or count of equivalent paths. Where two fragments meet, a constant is per site, and is to be multiplied by both coverages. The adsorbate's atoms vibrate harmonically on a rigid slab, with imaginary modes and those under 50 cm⁻¹ raised to that, which understates the entropy of what is loosely bound.", "°C": [200, 300, 400], "forward": {"rev-vdW-DF2_zero_point_change_to_the_top_eV": 0.0, "rev-vdW-DF2_prefactor_over_the_top_at_300_°C_per_s": "2.9e+12", "log10_rate_constant_per_s": {"rev-vdW-DF2": [11.5, 11.7, 11.8], "r²SCAN+rVV10": [10.9, 11.2, 11.4], "optB88-vdW": [11.9, 12.0, 12.1], "RPBE": [12.1, 12.2, 12.2], "range": [1.2, 1.0, 0.8], "range_without_RPBE": [1.0, 0.8, 0.7]}}, "backward": {"rev-vdW-DF2_zero_point_change_to_the_top_eV": 0.0, "rev-vdW-DF2_prefactor_over_the_top_at_300_°C_per_s": "4.8e+11", "log10_rate_constant_per_s": {"rev-vdW-DF2": [8.8, 9.3, 9.7], "r²SCAN+rVV10": [9.0, 9.5, 9.8], "optB88-vdW": [8.7, 9.2, 9.6], "RPBE": [7.3, 8.0, 8.6], "range": [1.7, 1.5, 1.2], "range_without_RPBE": [0.3, 0.3, 0.2]}}}, "in_rev-vdW-DF2": {"apart": {"Al(C2H5)2*": "Al to 4 Al and 1 Cu; C to 1 Al", "Al(C2H5)*": "Al to 4 Al and 1 Cu", "C2H5*": "C to 1 Al"}, "along_the_path": {"before": {"eV_against_the_top_on_the_structures_mesh": -0.08, "parting_Al1–C2_Å": 2.15, "bonded": "Al to 4 Al and 1 Cu; C to 1 Al"}, "top": {"eV_against_the_top_on_the_structures_mesh": 0.0, "parting_Al1–C2_Å": 2.77, "bonded": "Al to 4 Al and 1 Cu; C to 1 Al"}, "after": {"eV_against_the_top_on_the_structures_mesh": -0.03, "parting_Al1–C2_Å": 3.26, "bonded": "Al to 4 Al and 1 Cu; C to 1 Al"}}, "at_the_top": {"bonds_to_the_slab_Å": {"Al1–Cu(s)": [2.47], "Al1–Al(s)": [2.65, 2.77, 2.79, 2.88], "C2–Al(s)": [2.07]}, "own_bonds_Å": {"C2–C5": 1.53, "Al1–C9": 1.99, "C9–C12": 1.53}, "bader_charge_e": -0.25, "bader_charges_e": {"Al1": 1.17, "C2": -0.69, "C5": 0.03, "C9": -0.64, "C12": 0.03}, "work_function_eV": {"clean": 4.06, "with_it": 3.99}, "d_band_centre_of_the_bonded_atoms_when_clean_eV": -3.8, "largest_move_of_a_slab_atom_Å": 0.46, "wavenumbers_cm-1": "51i 49 70 76 88 116 123 162 170 201 223 243 273 400 543 564 602 869 897 925 930 978 983 1139 1150 1194 1207 1357 1359 1384 1397 1434 1436 1437 1448 2888 2910 2913 2919 2951 2957 2969 2969 2973 2979", "structure_Å": "Al1 0.00 0.00 1.53; C2 -1.62 2.06 2.44; H3 -2.64 2.49 2.40; H4 -1.78 1.07 2.90; C5 -0.71 2.92 3.32; H6 -1.07 2.97 4.36; H7 0.33 2.55 3.34; H8 -0.66 3.96 2.94; C9 0.02 -0.77 3.37; H10 0.96 -1.35 3.44; H11 0.12 0.06 4.08; C12 -1.18 -1.66 3.73; H13 -2.13 -1.11 3.68; H14 -1.09 -2.06 4.76; H15 -1.27 -2.52 3.05; Cu(s) -0.14 0.13 -0.93; Al(s) -2.32 -0.82 0.02; Al(s) -1.23 2.21 0.41; Al(s) 0.83 -2.14 -0.04; Al(s) 1.92 1.29 0.25"}}, "run_times": ["a search for a fragment's poses with the learned potential PET-MAD (103 atoms): 1,157 s on 16 vCPUs (AMD EPYC).", "a search for a step's saddles with the learned potential PET-MAD (103 atoms): 1,006 s on 16 vCPUs (AMD EPYC).", "rev-vdW-DF2 search for a saddle and its ends in our DFT code, with the learned potential PET-MAD choosing the steps (103 atoms): 1,177 s on 16 vCPUs (AMD EPYC).", "rev-vdW-DF2 relaxation of a slab in our DFT code (88 atoms): 45 s on 16 vCPUs (AMD EPYC).", "rev-vdW-DF2 single point on a slab in our DFT code, with a search for lower electronic states, 3 runs (88 to 103 atoms): 29 to 331 s each on 16 vCPUs (AMD EPYC).", "r²SCAN+rVV10 single point on a slab in our DFT code, with a search for lower electronic states, 2 runs (88 to 103 atoms): 112 to 174 s each on 16 vCPUs (AMD EPYC).", "optB88-vdW single point on a slab in our DFT code, with a search for lower electronic states, 2 runs (88 to 103 atoms): 32 to 106 s each on 16 vCPUs (AMD EPYC).", "RPBE single point on a slab in our DFT code, with a search for lower electronic states, 2 runs (88 to 103 atoms): 34 to 62 s each on 16 vCPUs (AMD EPYC).", "searches for saddles and their ends with a learned potential, and not DFT (103 atoms): 42 s on one shared H100.", "rev-vdW-DF2 force constants of an adsorbate by finite differences in our DFT code, 3 runs (103 atoms): 1,000 to 1,140 s each on 16 vCPUs (AMD EPYC)."]}